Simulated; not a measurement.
{"formula": "TlUH2Br8", "space_group": "P-1", "property": "phonon spectrum", "method": {"name": "harmonic phonons by finite displacements in r²SCAN+rVV10", "program": "Our DFT code for the forces and phonopy 4.13 for the interpolation, with our own scripts for the force constants and sums", "known_error": "In our tests of r²SCAN, 11 of 136 crystals with a measured structure had an imaginary mode, and in 7 crystals whose lowest mode was at 20i to 73i cm⁻¹, VASP's lay within 9 cm⁻¹ of it."}, "notes": ["The force constants are from frozen waves at 8 distinct wavevectors, on a superlattice that is at least 13 Å across.", "The LO–TO splitting is from Born charges and ε∞ found by perturbation theory in our DFT code with PBEsol+U, on the crystal as relaxed in PBEsol+U, with a U of 4 eV on uranium, so the longitudinal modes and the highest frequency are less sure than the rest.", "The optical frequencies at Γ are without the shift of the longitudinal modes.", "The zone's boundary is listed only where a wave doubles the cell.", "The dispersion's lines are in the reciprocal axes of the conventional cell, and run from Γ up to the wave that doubles the primitive cell. A point with * is interpolated, which is least sure for the lowest branches, and can make a real mode imaginary. At ζ = 0 the longitudinal modes have their shift for that direction.", "A negative frequency is an imaginary one.", "Wavevectors q are in the reciprocal axes of the conventional cell.", "The vibrations are calculated without spin–orbit coupling, which can shift them with such heavy atoms.", "The remaining notes are on the crystal's structure and ground state.", "A partly filled 5f shell has several states in r²SCAN, and a calculation can end in one that is up to 0.1 eV per atom above the lowest, with another gap and another ranking of the magnetic orders.", "The ground state's moments on uranium are the spins alone, without the orbital moments that spin–orbit coupling brings. The real moments on uranium, and their order, may be quite different, or they may vanish.", "r²SCAN puts the filled 5f levels of uranium too high and the empty ones too low, so the real gap may be much wider than r²SCAN's, as it was by 1.5 to 2 eV in our tests of three dioxides.", "With spin–orbit coupling a gap in r²SCAN+rVV10 is usually too narrow, so it needn't be nearer the real one than the gap without.", "r²SCAN+rVV10 can choose the wrong magnetic order, or give one to a crystal that really has none."], "caution": "Some of these results are doubtful; see the notes after them.", "structure": {"cell": {"a": 6.834, "b": 7.781, "c": 7.657, "alpha": 72.38, "beta": 87.46, "gamma": 85.59}, "sites": [["Tl", "1a", 0, 0, 0], ["U", "1g", 0, 0.5, 0.5], ["H", "2i", 0.3182, 0.3063, 0.1357], ["Br", "2i", 0.1815, 0.167, 0.5864], ["Br", "2i", 0.1789, 0.5835, 0.1608], ["Br", "2i", 0.2949, 0.6221, 0.6312], ["Br", "2i", 0.4038, 0.1318, 0.1313]], "relaxed_in": "r²SCAN+rVV10", "starting_structure": "a calculated one from the Alexandria database"}, "values": {"has_imaginary_modes": true, "most_imaginary_frequency_cm-1": -12, "most_imaginary_at": "q = (0, 1/2, 0)", "highest_frequency_cm-1": 2348, "optical_frequencies_at_gamma_cm-1": [22, 23, 26, 26, 32, 35, 46, 52, 58, 68, 70, 72, 73, 73, 77, 79, 81, 81, 87, 93, 101, 162, 174, 189, 202, 205, 225, 275, 331, 357, 371, 2302, 2303], "highest_longitudinal_frequency_at_gamma_cm-1": 2348, "frequencies_at_zone_boundary_cm-1": {"q = (0, 1/2, 0)": [-12, 14, 18, 20, 22, 27, 33, 36, 36, 42, 56, 58, 64, 71, 71, 73, 73, 78, 78, 79, 83, 89, 96, 102, 157, 175, 192, 202, 217, 230, 275, 332, 351, 379, 2304, 2319], "q = (1/2, 0, 1/2)": [-11, 11, 22, 23, 24, 26, 33, 38, 39, 47, 51, 58, 68, 68, 70, 72, 74, 76, 78, 80, 83, 89, 97, 99, 161, 174, 197, 203, 212, 231, 268, 334, 356, 374, 2304, 2305], "q = (0, 0, 1/2)": [-10, 16, 16, 22, 25, 25, 35, 37, 37, 42, 57, 58, 64, 69, 70, 72, 74, 78, 78, 80, 84, 89, 95, 99, 160, 173, 200, 202, 212, 230, 270, 333, 356, 371, 2302, 2305], "q = (1/2, 1/2, 0)": [-10, 9, 20, 22, 25, 27, 32, 34, 38, 47, 51, 56, 68, 69, 72, 73, 75, 75, 78, 80, 82, 90, 98, 100, 159, 176, 192, 202, 214, 232, 277, 329, 353, 381, 2306, 2309], "q = (1/2, 0, 0)": [-8, 9, 16, 20, 26, 29, 32, 33, 34, 47, 50, 55, 66, 70, 71, 73, 74, 76, 78, 79, 83, 87, 99, 100, 162, 174, 191, 202, 209, 234, 271, 330, 358, 373, 2302, 2310], "q = (0, 1/2, 1/2)": [-5, 15, 18, 20, 21, 24, 29, 33, 36, 46, 52, 59, 68, 68, 70, 72, 73, 75, 79, 81, 82, 87, 95, 103, 160, 176, 194, 203, 211, 230, 274, 342, 352, 379, 2301, 2325], "q = (1/2, 1/2, 1/2)": [9, 10, 14, 22, 23, 30, 32, 36, 38, 47, 50, 59, 65, 69, 70, 71, 74, 76, 78, 79, 84, 87, 99, 100, 160, 178, 193, 203, 210, 230, 274, 334, 350, 382, 2305, 2310]}, "dispersion_cm-1": {"(ζ, 0, 0)": {"ζ = 0": [0, 0, 0, 22, 23, 26, 27, 32, 35, 46, 52, 57, 68, 71, 72, 73, 74, 77, 79, 81, 82, 87, 97, 101, 162, 174, 192, 202, 207, 232, 275, 331, 357, 371, 2303, 2311], "ζ = 1/4*": [9, 13, 14, 17, 20, 26, 30, 33, 35, 47, 52, 56, 67, 69, 71, 73, 75, 77, 79, 80, 83, 87, 97, 101, 162, 174, 192, 202, 208, 233, 273, 331, 358, 372, 2302, 2310], "ζ = 1/2": [-8, 9, 16, 20, 26, 29, 32, 33, 34, 47, 50, 55, 66, 70, 71, 73, 74, 76, 78, 79, 83, 87, 99, 100, 162, 174, 191, 202, 209, 234, 271, 330, 358, 373, 2302, 2310]}, "(0, ζ, 0)": {"ζ = 0": [0, 0, 0, 22, 23, 26, 26, 32, 35, 50, 52, 58, 68, 71, 73, 73, 77, 77, 79, 81, 81, 88, 99, 101, 162, 174, 190, 202, 218, 227, 275, 331, 357, 371, 2303, 2329], "ζ = 1/4*": [8, 11, 16, 19, 22, 24, 28, 33, 37, 47, 52, 57, 66, 71, 72, 73, 75, 77, 79, 81, 83, 89, 99, 100, 159, 175, 191, 202, 217, 228, 275, 331, 353, 376, 2303, 2324], "ζ = 1/2": [-12, 14, 18, 20, 22, 27, 33, 36, 36, 42, 56, 58, 64, 71, 71, 73, 73, 78, 78, 79, 83, 89, 96, 102, 157, 175, 192, 202, 217, 230, 275, 332, 351, 379, 2304, 2319]}, "(0, 0, ζ)": {"ζ = 0": [0, 0, 0, 22, 23, 26, 26, 32, 35, 49, 54, 59, 68, 71, 72, 73, 76, 77, 79, 81, 81, 89, 93, 101, 162, 174, 199, 202, 208, 229, 277, 331, 357, 371, 2303, 2306], "ζ = 1/4*": [8, 10, 19, 20, 22, 24, 26, 35, 37, 46, 55, 59, 66, 70, 72, 73, 74, 76, 79, 80, 83, 89, 94, 100, 161, 173, 200, 202, 210, 229, 274, 332, 356, 371, 2303, 2305], "ζ = 1/2": [-10, 16, 16, 22, 25, 25, 35, 37, 37, 42, 57, 58, 64, 69, 70, 72, 74, 78, 78, 80, 84, 89, 95, 99, 160, 173, 200, 202, 212, 230, 270, 333, 356, 371, 2302, 2305]}}, "density_of_states": {"bin_width_cm-1": 200, "percent_of_modes": [74, 20, 0, 0, 0, 0, 0, 0, 0, 0, 0, 6], "percent_imaginary": 1.4}, "mean_frequency_cm-1": null, "zero_point_energy_meV_per_atom": null, "vibrational_entropy_J_per_K_mol_atoms": null, "isochoric_heat_capacity_J_per_K_mol_atoms": null}, "ground_state": {"method": "r²SCAN+rVV10", "program": "our DFT code", "energy_above_hull_meV_per_atom": 10, "magnetic_order": "ferromagnetic", "kind_of_order_is_decided_in_this_method": false}, "notes_on_the_results": {"notes": ["There are imaginary modes at 6 of the 8 wavevectors that were calculated. The lowest calculated mode is 12i cm⁻¹ at q = (0, 1/2, 0). It has 52% of its kinetic energy on Tl and 48% on Br. Tl moves furthest. So the crystal would probably distort at 0 K, unless zero-point motion prevents it. Heat can make such a structure stable, which harmonic phonons can't show.", "The sums over the modes don't count as values, since they need every mode to be real. With every imaginary mode, which is 1.4% of all, taken as a real one of the same size, the sums over the zone give a mean frequency of 235 cm⁻¹, a zero-point energy of 43.6 meV per atom, and at 298 K an entropy of 48.3 and a heat capacity of 22.6 J/(K·mol of atoms). The lowest gap in the spectrum runs from 105 to 157 cm⁻¹.", "The forces are those of its calculated ferromagnetic order at 0 K.", "The remaining notes are on the crystal's structure and ground state.", "The magnetic order is undecided, since the lowest states are too close to rank with confidence."]}, "run_times": {"this_property": ["Our DFT code, r²SCAN+rVV10 single point, 178 runs (spin-polarised): from 94 s (12 atoms, 64 k-points) to 33 min (24 atoms, 32 k-points) on 16 vCPUs, summing to 21 h.", "Our DFT code, PBEsol+U single point, 4 runs (12 atoms, spin-polarised): from 14 s (18 k-points, light settings) to 29 s (24 k-points) on 4 vCPUs (Intel Xeon), summing to 84 s.", "Our DFT code, PBEsol+U search for the lowest filling of the orbitals, 2 runs (12 atoms, 8 k-points, spin-polarised, light settings): 14 s to 1.8 min each on 4 vCPUs (Intel Xeon).", "Our DFT code, PBEsol+U relaxation, 2 runs (12 atoms, spin-polarised): 84 s (96 k-points, 2 steps) and 3.1 min (24 k-points, 19 steps) on 16 vCPUs (Intel Xeon).", "Our DFT code, PBEsol+U single point with band energies, 2 runs (12 atoms, 96 k-points, spin-polarised): 37 s (bands at 105 k-points) and 46 s (bands at 82 k-points) on 16 vCPUs (Intel Xeon).", "Our DFT code, PBEsol+U DFPT permittivity and Born charges with their ground state (12 atoms, 48 k-points, 4×4×4 k-mesh for the field's response in a reduced basis, 6×6×6 k-mesh for the sum of the electric susceptibility, spin-polarised): 93 s on 16 vCPUs (AMD EPYC).", "phonopy, phonon spectrum and thermal properties from given force constants (12 atoms): 4 s on 4 vCPUs (AMD EPYC).", "phonopy, phonon density of states from given force constants (12 atoms): 2 s on 4 vCPUs (AMD EPYC).", "phonopy, phonon dispersion from given force constants (12 atoms): 1 s on 4 vCPUs (AMD EPYC).", "Together these used 345 vCPU-hours."]}}